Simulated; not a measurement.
{"formula": "La2Mg5", "space_group": "Ibam", "property": "orbital make-up of the electronic states", "method": {"name": "r²SCAN, with Löwdin's projections of the states", "program": "our DFT code", "known_error": "In our tests on 61 crystals, our DFT code and VASP agreed within 0.05 eV on a centre and 1 point on a share nine times in ten, but another choice of orbitals often changes a share by 10 to 60% of itself, and typically moves a centre by 0.1 eV, or by 0.3 for an early metal's d and 0.7 for a metal's p."}, "notes": ["Our DFT code projects the states on free atoms' orbitals, made orthogonal by Löwdin's method, and our own script averages over energy, so counts and shares are approximate.", "A shell's centre is the mean energy of the middle 80% of its filled states, over all its element's atoms, and its marks are the means around their 10% and 90% points. Its count includes its share of the bonds, so a formally empty shell has one too.", "Energies are from the Fermi level, and states are counted down to −12 eV, or −17 for La 5d. A shell may have gaps between its marks, so its centre is a mean and needn't be a level. Weight in a distant band can pull a mark far out, and the centre too.", "Densities of states are of both spins, and are converged to about 5%, except beside narrow peaks and in dips. Those at the Fermi level are averaged over about 0.1 eV, so beside a steep edge they take in its tail.", "The rest of the states lies in shells that aren't named, such as most elements' outer s, or in no orbital, as between the atoms. Most metals' empty p shells aren't projected on, so their neighbours' counts and shares take in part of that weight.", "The d shell of La is wide enough to take in part of the neighbours' states, so its weight in the filled states and at the Fermi level can be too high.", "The f shell of La is empty in the free atom, so its count is mixed in from other states, and its weight in the filled states and at the Fermi level depends much on the projection."], "structure": {"cell": {"a": 7.471, "b": 14.735, "c": 7.258}, "sites": [["La", "8j", 0.2072, 0.3901, 0], ["Mg", "4a", 0, 0, 0.25], ["Mg", "8g", 0, 0.2363, 0.25], ["Mg", "8j", 0.2442, 0.1297, 0]], "relaxed_in": "r²SCAN", "starting_structure": "a calculated one from the Alexandria database"}, "values": {"filled_shells": {"La 5d": {"electrons_per_atom": 3.1, "centre_eV": -1.12, "lower_mark_eV": -3.0, "upper_mark_eV": -0.2}, "La 4f": {"electrons_per_atom": 0.1, "centre_eV": -0.7, "lower_mark_eV": -2.0, "upper_mark_eV": -0.1}}, "states_at_the_fermi_level_per_eV_per_atom": 0.49, "mean_states_per_eV_per_atom_in_ranges_from_the_fermi_level": {"−1.5 to 0 eV": 0.72, "−0.3 to 0 eV": 0.73, "0 to 0.3 eV": 0.55, "0 to 1.5 eV": 0.76}, "shares_at_the_fermi_level_percent": {"La 5d": 56, "La 4f": 5, "the rest": 39}, "states_at_the_fermi_level_per_eV_per_atom_of_its_element": {"La 5d": 0.96, "La 4f": 0.082}}, "ground_state": {"method": "r²SCAN", "program": "our DFT code", "energy_above_hull_meV_per_atom": 91, "magnetic_order": "none"}, "notes_on_the_results": {"notes": ["Within 1.5 eV of the Fermi level the density of states, per eV and atom and averaged over about 0.1 eV, is highest (1.59) at the upper end of that range. Within 1.5 eV of the Fermi level it is lowest (0.44) at +0.85 eV."]}, "run_times": {"this_property": ["Our DFT code, r²SCAN single point with density of states (14 atoms, 6×6×6 k-mesh, 10×10×10 k-mesh for the density of states): 33 s on 16 vCPUs (AMD EPYC)."]}}